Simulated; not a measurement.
{"material": "amorphous Ge₂₈Se₃₉S₃₃", "nominal_atomic_percent": {"Ge": 28.0, "S": 33.0, "Se": 39.0}, "how_its_cells_were_made": "A learned potential (a NEP) cooled 6 melts of about 100 atoms (starting temperature 1200 K) at 0.7 K/ps, under 0.3 GPa, and another, PET-MAD, annealed them. VASP, in r²SCAN+rVV10 without spin, then relaxed each glass's atoms and volume at 0 K. The melts were cooled under a load, which was chosen to bring six trial glasses near their measured densities. So fast a quench leaves more disorder than a real glass has, and the composition may really crystallise or unmix.", "cell": "Number 6 of 6. One cell's values scatter about the glass's.", "atoms_in_the_cell": {"Ge": 28, "S": 33, "Se": 39}, "structure": {"method": "A learned potential's quench, last relaxed in r²SCAN+rVV10 by our DFT code.", "cubic_cell_side_angstrom": 14.362, "positions_angstrom": {"Ge": [[9.33, 3.14, 10.0], [1.78, 1.02, 5.79], [10.29, 10.39, 6.7], [1.57, 10.3, 6.0], [0.29, 5.71, 11.4], [1.2, 4.17, 4.52], [7.43, 5.68, 2.51], [2.13, 7.64, 4.91], [13.4, 2.53, 10.32], [6.29, 8.25, 0.33], [13.36, 8.71, 10.97], [1.7, 2.56, 12.53], [7.4, 10.51, 7.06], [8.69, 7.32, 6.94], [6.52, 4.71, 5.78], [10.53, 13.39, 13.95], [7.56, 0.13, 0.98], [3.96, 9.74, 2.29], [5.45, 12.03, 9.63], [6.99, 2.3, 3.4], [12.71, 4.67, 2.65], [4.12, 0.26, 11.67], [12.84, 1.92, 4.83], [13.36, 10.7, 8.33], [11.1, 1.92, 7.98], [10.97, 7.05, 2.81], [6.78, 5.58, 9.28], [8.44, 11.38, 14.1]], "S": [[1.04, 11.47, 7.82], [5.46, 11.57, 7.43], [6.37, 0.0, 11.75], [10.16, 11.81, 1.11], [1.09, 9.11, 11.64], [10.82, 4.05, 8.61], [4.05, 11.47, 3.69], [7.75, 0.21, 3.2], [12.26, 11.35, 6.48], [5.34, 5.4, 7.55], [9.44, 0.91, 0.06], [6.21, 1.77, 0.23], [7.13, 3.47, 9.89], [10.05, 3.74, 12.01], [0.85, 4.51, 13.2], [0.17, 8.66, 5.39], [2.44, 2.39, 4.12], [6.52, 2.48, 5.56], [6.86, 8.45, 6.35], [9.6, 1.01, 9.36], [0.35, 1.13, 11.47], [6.78, 13.79, 9.82], [11.64, 5.81, 1.05], [10.62, 8.2, 6.3], [6.13, 9.2, 2.33], [13.82, 3.66, 5.84], [2.33, 5.6, 5.8], [13.25, 8.53, 8.73], [11.88, 5.76, 4.4], [13.12, 1.2, 8.54], [13.77, 10.38, 0.3], [6.66, 12.48, 0.49], [12.76, 6.77, 11.9]], "Se": [[4.97, 8.54, 9.68], [8.71, 3.7, 2.54], [14.1, 14.32, 5.22], [6.3, 10.18, 10.85], [4.16, 8.39, 13.61], [3.52, 13.83, 6.13], [12.83, 11.98, 10.28], [8.25, 9.08, 13.64], [5.49, 5.7, 3.89], [0.1, 4.44, 9.44], [2.24, 1.59, 0.24], [4.23, 1.19, 7.68], [11.61, 9.32, 2.96], [5.3, 6.58, 10.88], [12.43, 2.32, 2.53], [10.66, 1.55, 5.7], [3.53, 8.98, 6.25], [11.87, 2.49, 12.17], [12.88, 13.75, 13.71], [8.7, 7.6, 3.06], [9.3, 12.43, 12.13], [8.79, 5.18, 5.96], [13.85, 9.35, 2.21], [9.07, 10.57, 8.75], [11.75, 10.32, 11.56], [13.68, 12.5, 1.12], [3.5, 10.48, 0.08], [3.68, 2.57, 11.22], [1.94, 11.87, 4.15], [5.03, 2.29, 2.03], [2.86, 13.93, 13.58], [1.92, 7.3, 10.68], [2.0, 1.95, 7.96], [6.64, 5.9, 0.28], [8.7, 11.44, 5.28], [8.67, 6.97, 9.29], [2.58, 7.8, 2.58], [0.67, 5.13, 2.44], [3.31, 12.83, 10.3]]}}, "density": {"method": "The volume that VASP's r²SCAN+rVV10 gave after the learned potential's quench.", "known_error": "It was about 4% under the measured density in 32 chalcogenide glasses and films.", "g_per_cm3": 3.46}, "thermal_conductivity": {"method": "Calculated by the harmonic theory of Allen and Feldman, in r²SCAN+rVV10 without spin, by our plane-wave PAW DFT code. That relaxed the cell's atoms again at its volume, to 0.003 eV/Å, and found its force constants by perturbation theory, at 300 eV and Γ. They were interpolated to 4×4×4 wavevectors, with the long-ranged forces of the Born charges. A mode's diffusivity sums its couplings to the others by the heat flux, and we gave that sum's delta function a Gaussian's standard deviation of 0.51 meV, which is four spacings of the lower half of the modes. The modes have Bose–Einstein statistics, and the structure is frozen at every temperature. Anharmonicity, the long free paths of sound waves, any electrons' heat and a film's interfaces are left out.", "known_error": "It usually reads low, and it failed its check on changes. For about 35 chalcogenide glasses and films at room temperature, it gave a median of about 0.75 of the measured value, and 0.6 to 1.15 for eight in ten. Most bulk selenides read about 0.7, as did Ge₂Sb₂Te₅, the best-measured film, while one laboratory's films and two Te-rich glasses mostly read high. It followed the changes among bulk Ge–Ga–Se glasses, but among like tellurides it did worse than assuming none. Other temperatures are unchecked, and many such glasses soften or crystallise below 600 K.", "at_300_k_w_per_m_k": 0.128, "along_x_y_and_z_at_300_k_w_per_m_k": [0.139, 0.147, 0.0964], "by_temperature_w_per_m_k": {"100 K": 0.11, "150 K": 0.118, "200 K": 0.123, "250 K": 0.126, "300 K": 0.128, "400 K": 0.129, "500 K": 0.13, "600 K": 0.131}}, "dielectric_response": {"method": "Perturbation theory in r²SCAN+rVV10 by our DFT code, on one shifted k-point, with the ions' part from the harmonic modes at Γ. One soft mode can dominate that part in a cell.", "known_error": "These weren't checked against measurements, and defect levels in a quenched cell's gap can inflate them. In 99 chalcogenide cells the electronic constant was a median 6% above that of a method in VASP, and the static one 9%.", "electronic_dielectric_constant": 5.04, "static_dielectric_constant": 6.57, "mean_born_charges_e": {"Ge": 2.36, "S": -1.21, "Se": -0.67}}, "run_times": ["r²SCAN+rVV10 relaxation, perturbation theory with a field and Allen–Feldman sums in our DFT code (100 atoms): 850 s on 16 vCPUs (AMD EPYC)."]}